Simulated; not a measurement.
{"series": "The resistivity of foreign atoms between the sites of Au", "what_changes": "the foreign element", "about": "These values are gathered from the members' own records, and the series may have further members that aren't given here. A pair of members is compared in the methods that have both. The methods disagree on it if two put it in opposite orders, each by more than any stated margin, and it's otherwise too close to tell if one is within that margin. Signs are counted likewise. A percentage is null where the mean size is within the margin. Agreement between methods doesn't show that they're right.", "quantities": [{"quantity": "the added resistivity in the dilute limit, in µΩ·cm per at.%, as a mean over directions", "methods_and_checks": ["The cold residual resistivity of a lone relaxed defect, by plane-wave PAW DFT, with no spin–orbit coupling. This method passed its lab check on elemental metals. The main method differed from the measured residual resistivities of 67 solutes and vacancies, in 12 elemental metals, by 30% on average, where our limit for passing is 35%. The 6 vacancies were off by a factor of 1.6 on average (5 too high), and the 12 solutes in cobalt by a factor of 1.6 on average (11 too low). The worst was a magnetic solute, too low by a factor of 4.9 in r²SCAN, but within a quarter in three other functionals. The main method differed from 6 less certain values, among them Ru's only two, by a factor of 2.3 on average. We found no measurement for Rh, Ir or a compound."], "members": [{"member": "H", "r²SCAN": 1.29, "PBEsol": 1.01, "RPBE": 1.29, "LAK": 1.81}, {"member": "B", "r²SCAN": 4.54, "PBEsol": 4.28, "RPBE": 4.59, "LAK": 5.17}, {"member": "C", "r²SCAN": 8.72, "PBEsol": 8.54, "RPBE": 8.75, "LAK": 8.96}, {"member": "N", "r²SCAN": 9.71, "PBEsol": 9.79, "RPBE": 9.77, "LAK": 9.52}, {"member": "O", "r²SCAN": 6.41, "PBEsol": 6.37, "RPBE": 6.45, "LAK": 6.36}, {"member": "F", "r²SCAN": 3.9, "PBEsol": 3.69, "RPBE": 3.89, "LAK": 4.12}, {"member": "P", "note": "Its r²SCAN energy of formation is about 0.3 eV lower than in the small cell, and so may not have converged.", "r²SCAN": 9.43, "PBEsol": 9.11, "RPBE": 9.44, "LAK": 9.92}, {"member": "S", "note": "Its r²SCAN energy of formation is about 0.5 eV lower than in the small cell, and so may not have converged.", "r²SCAN": 9.66, "PBEsol": 9.64, "RPBE": 9.63, "LAK": 9.52}, {"member": "Cl", "note": "Its r²SCAN energy of formation is about 0.7 eV lower than in the small cell, and so may not have converged.", "r²SCAN": 7.24, "PBEsol": 7.22, "RPBE": 7.15, "LAK": 7.18}], "agreement": {"margin": 0.1, "all methods": {"on_each_member's_sign": {"agree": 9, "disagree": 0}, "on_each_pair's_order": {"agree": 33, "disagree": 2, "too_close_to_tell": 1}}, "PBEsol against r²SCAN": {"on_each_member's_sign": {"agree": 9, "disagree": 0}, "on_each_pair's_order": {"agree": 35, "disagree": 0, "too_close_to_tell": 1}, "mean_difference": -0.139, "mean_absolute_difference_as_percent_of_the_mean_size": 2.3, "mean_absolute_difference_in_changes_between_members_as_percent_of_their_mean_size": 4.8}, "RPBE against r²SCAN": {"on_each_member's_sign": {"agree": 9, "disagree": 0}, "on_each_pair's_order": {"agree": 35, "disagree": 0, "too_close_to_tell": 1}, "mean_difference": 0.00667, "mean_absolute_difference_as_percent_of_the_mean_size": 0.5, "mean_absolute_difference_in_changes_between_members_as_percent_of_their_mean_size": 1.5}, "LAK against r²SCAN": {"on_each_member's_sign": {"agree": 9, "disagree": 0}, "on_each_pair's_order": {"agree": 33, "disagree": 2, "too_close_to_tell": 1}, "mean_difference": 0.184, "mean_absolute_difference_as_percent_of_the_mean_size": 4.2, "mean_absolute_difference_in_changes_between_members_as_percent_of_their_mean_size": 10.5}}}]}